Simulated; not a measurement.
{"formula": "CoPd6Au", "space_group": "P4/mmm", "property": "relaxed structure and formation energy", "method": {"name": "r²SCAN", "program": "dft", "known_error": "On magnetic metals in our tests, it missed measured formation enthalpies by 0.08 eV per atom and volumes by 2% on average. Its competing phases and elements may have used any of our builds. Put on one zero, their energies agreed within 0.13 meV per atom in nine of ten, but about one magnetic run in fifty ended in another state."}, "notes": ["A learned potential took the relaxation's first steps, and DFT finished it. No distortion of lower symmetry was looked for, except any that an order of spins or orbitals brings, so the crystal may be unstable against one.", "The values with spin–orbit coupling rest on a further run, with no atom moved and the spins started along c. All the others leave it out.", "The hull is built from a list of measured and predicted phases of these elements, in the same method. Most of those were relaxed by a learned potential and then loosely by DFT, which in a few left the potential's cell as it was.", "In our tests the cohesive energies of 22 transition metals missed by 0.4 eV per atom on average, and a compound carries its elements' errors in proportion.", "The states at the Fermi level are averaged over about 0.1 eV.", "A label such as Pd1 counts that element's sites, in the structure's order.", "The formation energy is relative to ferromagnetic fcc Co (lower in r²SCAN than its usual form), fcc Pd (ferromagnetic in r²SCAN, unlike the real metal; the moments lower that metal by about 10 meV per Pd atom) and fcc Au.", "Our list of phases has no other structure of this formula, so none was compared.", "r²SCAN puts the magnetic metals Cr, Fe and Co too low in energy beside many of their compounds, so one that has been made can seem unstable, most of all where that element is among its competing phases. In our tests, the formation energies of CoSb, Co₂P, Zr₂Co, HfCo₂, FeGe, FeSi and Cr₃Si lay about 0.1 to 0.2 eV per atom above measured ones, but those of Pt's alloys with Cr or Fe (CrPt₃, FePt, FePt₃ and Fe₃Pt) lay about as far below.", "r²SCAN can give a metal moments that are too large, or that the real one lacks, and can choose the wrong order."], "caution": "Some of these results are doubtful; see the notes after them.", "structure": {"cell": {"a": 3.899, "c": 7.853}, "sites": [["Co", "1a", 0, 0, 0], ["Pd", "1c", 0.5, 0.5, 0], ["Pd", "1d", 0.5, 0.5, 0.5], ["Pd", "4i", 0, 0.5, 0.2386], ["Au", "1b", 0, 0, 0.5]], "relaxed_in": "r²SCAN", "before_relaxation": {"source": "a calculated one from the Alexandria database", "space_group": "P4/mmm", "cell": {"a": 3.941, "c": 7.85}, "sites": [["Co", "1a", 0, 0, 0], ["Pd", "1c", 0.5, 0.5, 0], ["Pd", "1d", 0.5, 0.5, 0.5], ["Pd", "4i", 0, 0.5, 0.2377], ["Au", "1b", 0, 0, 0.5]]}}, "values": {"formation_energy_eV_per_atom": -0.029, "energy_above_hull_meV_per_atom": 15, "cohesive_energy_eV_per_atom": 4.12, "band_gap_eV": 0.0, "states_at_fermi_level_per_eV_per_atom": 0.99, "unenhanced_sommerfeld_coefficient_mJ_per_K2_per_mol_of_atoms": 2.34, "density_g_per_cm3": 12.44, "volume_Å3_per_atom": 14.92, "magnetic_order": "ferromagnetic", "kind_of_order_is_decided_in_this_method": false, "net_moment_μB_per_formula_unit": 3.96, "formation_energy_with_spin_orbit_eV_per_atom": -0.031, "band_gap_with_spin_orbit_eV": 0.0, "states_at_fermi_level_with_spin_orbit_per_eV_per_atom": 1.0, "dimensions_of_bonding": 3, "is_polar": false, "nearest_neighbours_Å": {"Co–Pd": 2.7, "Pd–Pd": 2.7, "Pd–Au": 2.76}, "neighbours": {"Co": "12 Pd (8 at 2.70 and 4 at 2.76 Å) [cuboctahedron]", "Pd1": "8 Pd at 2.70 Å and 4 Co at 2.76 Å [cuboctahedron]", "Pd2": "4 Au at 2.76 Å and 8 Pd at 2.83 Å [cuboctahedron]", "Pd3": "2 Co at 2.70 Å, 8 Pd (2 at 2.70, 4 at 2.76 and 2 at 2.83 Å) and 2 Au at 2.83 Å [cuboctahedron]", "Au": "12 Pd (4 at 2.76 and 8 at 2.83 Å) [cuboctahedron]"}, "shortest_distances_of_other_pairs_Å": {"Co–Co": 3.9, "Au–Au": 3.9, "Co–Au": 3.93}, "lowest_mixture_of_other_formulas": [{"formula": "CoPd8", "space_group": "I4/mmm", "share_of_atoms": 0.562, "formation_energy_eV_per_atom": -0.021, "structure_is_from": "OQMD"}, {"formula": "PdAu", "space_group": "I4_1/amd", "share_of_atoms": 0.25, "formation_energy_eV_per_atom": -0.111, "structure_is_from": "our own calculations"}, {"formula": "CoPd2", "space_group": "I4/mmm", "share_of_atoms": 0.188, "formation_energy_eV_per_atom": -0.025, "structure_is_from": "Alexandria"}], "energy_above_that_mixture_meV_per_atom": 15}, "notes_on_the_results": {"notes": ["The magnetic order is undecided, since the lowest states are too close to rank with confidence."]}, "run_times": {"relaxation_and_ground_state": ["The learned potential PET-OMat, first guess at the structure, which DFT may not use (8 atoms): 9 s on 4 vCPUs (AMD EPYC).", "r²SCAN single point, 10 runs: from 11 s (8 atoms, 64 k-points, spin-polarised) to 45 s (8 atoms, 784 k-points, spin-polarised) on 4 vCPUs (AMD EPYC), summing to 4.3 min.", "r²SCAN single point, 6 runs (spin-polarised): from 21 s (16 atoms, 192 k-points, light settings) to 71 s (32 atoms, 196 k-points) on 16 vCPUs (AMD EPYC), summing to 4.3 min.", "r²SCAN relaxation (8 atoms, 294 k-points, spin-polarised, 5 steps): 15 s on 16 vCPUs (AMD EPYC).", "r²SCAN single point, 2 runs (16 atoms, spin-polarised, light settings): 40 s (192 k-points) and 55 s (200 k-points) on 4 vCPUs (AMD EPYC).", "r²SCAN single point (32 atoms, 196 k-points, spin-polarised): 35 min on 32 vCPUs (Intel Xeon).", "r²SCAN single point (16 atoms, 392 k-points, spin-polarised): 4.7 min on 16 vCPUs (AMD EPYC).", "r²SCAN single point with band energies (8 atoms, 784 k-points, bands at 186 k-points, spin-polarised): 25 s on 16 vCPUs (AMD EPYC).", "r²SCAN single point with density of states (8 atoms, 144 k-points, 1,152-point k-mesh for the density of states, spin-polarised): 30 s on 4 vCPUs (AMD EPYC).", "r²SCAN+SOC single point with density of states (8 atoms, 144 k-points, 1,152-point k-mesh for the density of states): 30 s on 16 vCPUs (AMD EPYC).", "Together these used 22 vCPU-hours."]}}